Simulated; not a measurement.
{"formula": "Ta3Co4B7", "space_group": "Cmcm", "property": "relaxed structure and formation energy", "method": {"name": "r²SCAN", "program": "dft", "known_error": "On magnetic metals in our tests, it missed measured formation enthalpies by 0.08 eV per atom and volumes by 2% on average. Its competing phases and elements may have used any of our builds. Put on one zero, their energies agreed within 0.13 meV per atom in nine of ten, but about one magnetic run in fifty ended in another state."}, "notes": ["A learned potential took the relaxation's first steps, and DFT finished it. No distortion of lower symmetry was looked for, except any that an order of spins or orbitals brings, so the crystal may be unstable against one.", "The values with spin–orbit coupling rest on a further run, with no atom moved and the spins started along c. All the others leave it out.", "The hull is built from a list of measured and predicted phases of these elements, in the same method. Most of those were relaxed by a learned potential and then loosely by DFT, which in a few left the potential's cell as it was.", "In our tests the cohesive energies of 22 transition metals missed by 0.4 eV per atom on average, and a compound carries its elements' errors in proportion.", "The states at the Fermi level are averaged over about 0.1 eV.", "A label such as Ta1 counts that element's sites, in the structure's order.", "The formation energy is relative to bcc Ta, ferromagnetic fcc Co (lower in r²SCAN than its usual form) and α-rhombohedral B.", "Our list of phases has no other structure of this formula, so none was compared.", "r²SCAN puts the magnetic metals Cr, Fe and Co too low in energy beside many of their compounds, so one that has been made can seem unstable, most of all where that element is among its competing phases. In our tests, the formation energies of CoSb, Co₂P, Zr₂Co, HfCo₂, FeGe, FeSi and Cr₃Si lay about 0.1 to 0.2 eV per atom above measured ones, but those of Pt's alloys with Cr or Fe (CrPt₃, FePt, FePt₃ and Fe₃Pt) lay about as far below."], "caution": "Some of these results are doubtful; see the notes after them.", "structure": {"cell": {"a": 3.173, "b": 18.241, "c": 8.818}, "sites": [["Ta", "4c", 0, 0.1988, 0.25], ["Ta", "8f", 0, 0.0812, 0.5553], ["Co", "4c", 0, 0.042, 0.25], ["Co", "4c", 0, 0.3439, 0.25], ["Co", "8f", 0, 0.3013, 0.507], ["B", "4c", 0, 0.4546, 0.25], ["B", "8f", 0, 0.2103, 0.6448], ["B", "8f", 0, 0.39, 0.6475], ["B", "8f", 0, 0.4846, 0.593]], "relaxed_in": "r²SCAN", "before_relaxation": {"source": "a calculated one from the Open Quantum Materials Database", "space_group": "Cmcm", "cell": {"a": 3.195, "b": 18.341, "c": 8.858}, "sites": [["Ta", "4c", 0, 0.1981, 0.25], ["Ta", "8f", 0, 0.0813, 0.555], ["Co", "4c", 0, 0.0418, 0.25], ["Co", "4c", 0, 0.3435, 0.25], ["Co", "8f", 0, 0.3016, 0.5069], ["B", "4c", 0, 0.4548, 0.25], ["B", "8f", 0, 0.2106, 0.645], ["B", "8f", 0, 0.3905, 0.6476], ["B", "8f", 0, 0.485, 0.5931]]}}, "values": {"formation_energy_eV_per_atom": -0.574, "energy_above_hull_meV_per_atom": 7, "cohesive_energy_eV_per_atom": 6.72, "band_gap_eV": 0.0, "states_at_fermi_level_per_eV_per_atom": 0.35, "unenhanced_sommerfeld_coefficient_mJ_per_K2_per_mol_of_atoms": 0.83, "density_g_per_cm3": 11.12, "volume_Å3_per_atom": 9.11, "magnetic_order": "ferromagnetic", "kind_of_order_is_decided_in_this_method": false, "net_moment_μB_per_formula_unit": 1.1, "formation_energy_with_spin_orbit_eV_per_atom": -0.572, "band_gap_with_spin_orbit_eV": 0.0, "states_at_fermi_level_with_spin_orbit_per_eV_per_atom": 0.36, "dimensions_of_bonding": 3, "is_polar": false, "nearest_neighbours_Å": {"B–B": 1.73, "Co–B": 2.02, "Ta–B": 2.38}, "neighbours": {"Ta1": "8 B (4 at 2.44 and 4 at 2.47 Å), 8 Co at 2.65 to 2.94 Å and 2 Ta at 3.17 Å", "Ta2": "9 B at 2.38 to 2.48 Å, 6 Co at 2.71 to 2.83 Å and 3 Ta (1 at 3.12 and 2 at 3.17 Å)", "Co1": "10 B (4 at 2.16, 4 at 2.21 and 2 at 2.25 Å) and 5 Ta (2 at 2.79, 2 at 2.83 and 1 at 2.86 Å)", "Co2": "5 B (1 at 2.02 and 4 at 2.09 Å), 2 Co at 2.40 Å and 5 Ta (1 at 2.65 and 4 at 2.71 Å)", "Co3": "4 B (1 at 2.04, 1 at 2.06 and 2 at 2.09 Å), 3 Co (1 at 2.40 and 2 at 2.46 Å) and 5 Ta (2 at 2.67, 2 at 2.72 and 1 at 2.94 Å) [CoB₄ tetrahedron, angles 99 to 118°]", "B1 and B3": "2 B at 1.77 to 1.81 Å (103 to 106° apart), 3 Co at 2.02 to 2.25 Å and 4 Ta at 2.43 to 2.45 Å", "B2": "1 B at 1.86 Å, 5 Co (1 at 2.06 and 4 at 2.09 Å) and 3 Ta (2 at 2.47 and 1 at 2.48 Å)", "B4": "3 B (1 at 1.73, 1 at 1.77 and 1 at 1.79 Å), 2 Co at 2.16 Å and 4 Ta (2 at 2.38 and 2 at 2.39 Å)"}, "lowest_mixture_of_other_formulas": [{"formula": "TaCoB2", "space_group": "Pnma", "share_of_atoms": 0.857, "formation_energy_eV_per_atom": -0.63, "structure_is_from": "our own calculations"}, {"formula": "CoB", "space_group": "Pnma", "share_of_atoms": 0.143, "formation_energy_eV_per_atom": -0.287, "structure_is_from": "the Materials Project"}], "energy_above_that_mixture_meV_per_atom": 7}, "notes_on_the_results": {"notes": ["The relaxed crystal is itself among the listed phases, one built by analogy with a form of Nb₃Co₄B₇.", "The magnetic order is undecided, since the lowest states are too close to rank with confidence. DFT often gives a metal weak moments that the real one lacks, so this one's may not be real."]}, "run_times": {"relaxation_and_ground_state": ["The learned potential PET-OMat, first guess at the structure, which DFT may not use (28 atoms): 10 s on 4 vCPUs (AMD EPYC).", "r²SCAN single point (28 atoms, 40 k-points, spin-polarised): 58 s on 4 vCPUs (Intel Xeon).", "r²SCAN single point, 25 runs: from 6 s (28 atoms, 144 k-points, light settings) to 1.8 min (28 atoms, 144 k-points, spin-polarised, light settings) on 16 vCPUs, summing to 16 min.", "r²SCAN relaxation, 2 runs (28 atoms, 144 k-points, 5 steps): 18 s (spin-polarised) and 20 s on 16 vCPUs.", "r²SCAN single point, 2 runs (28 atoms, 144 k-points, spin-polarised, light settings): 3.4 to 5.0 min each on 16 vCPUs.", "r²SCAN single point with band energies (28 atoms, 400 k-points, bands at 181 k-points, spin-polarised): 58 s on 16 vCPUs (AMD EPYC).", "r²SCAN single point with density of states (28 atoms, 80 k-points, 640-point k-mesh for the density of states, spin-polarised): 23 s on 16 vCPUs (AMD EPYC).", "r²SCAN+SOC single point with density of states (28 atoms, 80 k-points, 640-point k-mesh for the density of states): 1.8 min on 16 vCPUs (AMD EPYC).", "Together these used 7.7 vCPU-hours."]}}